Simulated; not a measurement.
{"formula": "SrCuCrTe3", "space_group": "Cmcm", "property": "Bader charges", "method": {"name": "r²SCAN+rVV10, with Bader's analysis of the density", "program": "our DFT code", "known_error": "In our tests on over 100 crystals, our DFT code's and VASP's mean charges of an element differed by 0.01 e in the median, and by about 0.3 e at most, in perchlorates, where our DFT code's match a calculation with all the electrons."}, "notes": ["Sites are numbered by element in the order of the structure's list, and are given only where an element's atoms differ by 0.05 e or more.", "A Bader charge is not an oxidation state: in a salt it's usually smaller, and in an alloy it also counts how the atoms share the space.", "Our own script averages the atoms' charges, and gives any maximum of the density on a bond between two like atoms of a non-metal or metalloid to those atoms.", "Electrons between the atoms, as in an electride, count as an atom's unless the density has a maximum there.", "The values leave out spin–orbit coupling.", "The remaining notes are on the crystal's structure and ground state.", "r²SCAN+rVV10 can give a metal moments that are too large, or that the real one lacks, and can choose the wrong order."], "caution": "The crystal's structure or ground state is in some doubt; see the notes after the results.", "structure": {"cell": {"a": 4.19, "b": 13.78, "c": 10.725}, "sites": [["Sr", "4c", 0, 0.2386, 0.25], ["Cu", "4c", 0, 0.5375, 0.25], ["Cr", "4a", 0, 0, 0], ["Te", "4c", 0, 0.9286, 0.25], ["Te", "8f", 0, 0.3675, 0.5425]], "relaxed_in": "r²SCAN+rVV10", "starting_structure": "a calculated one from the Open Quantum Materials Database"}, "values": {"mean_charges_e": {"Sr": 1.47, "Cu": 0.15, "Cr": 1.04, "Te": -0.89}, "charges_of_unlike_sites_e": {"Te1": -0.84, "Te2": -0.91}, "mean_basin_volumes_Å3": {"Sr": 19.8, "Cu": 14.8, "Cr": 12.9, "Te": 35.8}}, "ground_state": {"method": "r²SCAN+rVV10", "program": "our DFT code", "energy_above_hull_meV_per_atom": 86, "magnetic_order": "ferromagnetic", "kind_of_order_is_decided_in_this_method": false}, "notes_on_the_results": {"notes": ["The remaining notes are on the crystal's structure and ground state.", "The magnetic order is undecided, since the lowest states are too close to rank with confidence."]}, "run_times": {"this_property": ["Our DFT code, r²SCAN+rVV10 single point with Bader charges (12 atoms, 288 k-points, spin-polarised): 62 s on 16 vCPUs (Intel Xeon)."]}}